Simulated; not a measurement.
{"formula": "HfGeTe3", "space_group": "Pnma", "property": "electric field gradients and quadrupole couplings", "method": {"name": "r²SCAN+rVV10", "program": "dft", "known_error": "In our tests on 74 crystals, 83 quadrupole couplings of various elements lay typically 10% from the measured ones, and within 25% four times in five, though small ones can be far off."}, "notes": ["The gradients are for atoms at rest. Vzz is the tensor's principal value of largest size. A coupling is the size of eQVzz/h, for the isotope's tabulated quadrupole moment Q (Stone, IAEA, INDC(NDS)-0833, 2021). A site's number counts its element's sites in the structure's order.", "Spin–orbit coupling is left out, which can move the gradients at and beside Hf and Te. In our tests it moved some heavy elements' by next to nothing, and Bi's in Bi₂Se₃ by over half.", "The remaining notes are on the crystal's structure and ground state.", "The ground state's band edges weren't searched for again with spin–orbit coupling, so its gap with that may be too wide. The ground state's two gaps alone don't show whether spin–orbit coupling has inverted the bands.", "With spin–orbit coupling a gap in r²SCAN+rVV10 is usually too narrow, unless the bands are inverted, so it needn't be nearer the real one than the gap without."], "caution": "The crystal's structure or ground state is in some doubt; see the notes after the results.", "structure": {"cell": {"a": 10.42, "b": 4.002, "c": 15.173}, "sites": [["Hf", "4c", 0.1562, 0.25, 0.0441], ["Ge", "4c", 0.0696, 0.25, 0.646], ["Te", "4c", 0.0119, 0.25, 0.8828], ["Te", "4c", 0.1698, 0.25, 0.4763], ["Te", "4c", 0.2779, 0.25, 0.2135]], "relaxed_in": "r²SCAN+rVV10", "starting_structure": "a calculated one from the Alexandria database"}, "values": {"sites": {"Hf": {"Vzz_1e21_V_per_m2": -8.24, "asymmetry": 0.38, "isotope": "177Hf", "quadrupole_coupling_size_MHz": 671, "highest_NQR_line_MHz": 142}, "Ge": {"Vzz_1e21_V_per_m2": -3.07, "asymmetry": 0.73, "Vzz_axis": "at 47° to its shortest bond (to Te)", "isotope": "73Ge", "quadrupole_coupling_size_MHz": 14.5, "highest_NQR_line_MHz": 2.31}, "Te1": {"Vzz_1e21_V_per_m2": -3.13, "asymmetry": 0.02}, "Te2": {"Vzz_1e21_V_per_m2": 26.5, "asymmetry": 0.03}, "Te3": {"Vzz_1e21_V_per_m2": -28.1, "asymmetry": 0.45}}}, "ground_state": {"method": "r²SCAN+rVV10", "program": "dft", "energy_above_hull_meV_per_atom": 40, "magnetic_order": "none"}, "notes_on_the_results": {"notes": ["By Löwdin's projections, Ge's p orbital along the axis of Vzz holds 0.77 electrons, and the two across it 0.69 each on average. These counts move charge from anions to cations, so they compare only between sites with like neighbours, and to about 0.03 electron. In our tests an imbalance of under 0.2 electron followed the gradient poorly.", "The remaining notes are on the crystal's structure and ground state.", "In r²SCAN+rVV10, a gap as narrow as this crystal's is often half the real one, or less."]}, "run_times": {"this_property": ["r²SCAN+rVV10 single point with electric field gradients (20 atoms, 60 k-points): 22 s on 16 vCPUs (AMD EPYC).", "r²SCAN+rVV10 single point (20 atoms, 60 k-points): 31 s on 16 vCPUs (AMD EPYC).", "Together these used 14 vCPU-minutes."]}}